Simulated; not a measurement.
{"formula": "Al5P3Se3", "space_group": "Pmm2", "property": "pair of antisites", "of": {"defect": "P and Se on each other's sites", "charge": 0}, "method": {"name": "r²SCAN supercell, relaxed in a fixed cell", "program": "dft", "known_error": "It wasn't checked against measurement; in our tests larger cells changed it by up to 0.52 eV, and may change it by more where the two atoms aren't neighbours or leave their sites."}, "notes": ["Two nearby atoms of unlike elements, from among P and Se, were exchanged in a supercell of 66 atoms that repeats every 11.1 Å, and all atoms were relaxed in the fixed cell.", "Only the neutral defect was calculated, though in a crystal with a gap a charged one may cost less.", "An element's sites are numbered in the order in which the structure lists them.", "The remaining notes are on the crystal's structure and ground state.", "The gap in r²SCAN is typically 20 to 30% too narrow, by our tests."], "values": {"energy_to_exchange_two_nearby_atoms_eV": 1.09}, "structure": {"cell": {"a": 3.866, "b": 11.598, "c": 5.53}, "sites": [["Al", "1a", 0, 0, 0], ["Al", "2g", 0, 0.3379, 0.0051], ["Al", "2h", 0.5, 0.1642, 0.4965], ["P", "1c", 0.5, 0, 0.7499], ["P", "2g", 0, 0.1679, 0.2482], ["Se", "1b", 0, 0.5, 0.2512], ["Se", "2h", 0.5, 0.3387, 0.7344]], "relaxed_in": "r²SCAN", "starting_structure": "a calculated one, made by putting other elements into a structure from the Materials Project or the Crystallography Open Database and relaxing it with the learned potential PET-OMat"}, "ground_state": {"method": "r²SCAN", "program": "dft", "energy_above_hull_meV_per_atom": 5, "magnetic_order": "none"}, "notes_on_the_results": {"notes": ["The cheapest pair is P2–Se2 (3.97 Å), whose exchange takes 1.09 eV.", "The mean distance to the atoms that were nearest to each site goes from 2.38 to 2.54 Å with Se on P2's site (4 Al, which end at 2.49 to 2.65 Å) and from 2.43 to 2.29 Å with P on Se2's site (3 Al).", "The crystal's gap in r²SCAN is 1.24 eV, and the swap leaves no level deep in it, and no free electrons or holes.", "A learned potential (PET-OMat) gave DFT its first guesses, and found no other low minimum by pushing the atoms around this pair, leaving aside any in which it goes back. Also relaxed: P2–Se2 (3.86 Å), 0.04 eV higher; P1–Se2 (3.93 Å), 0.07 eV higher; P2–Se1 (3.85 Å), 1.09 eV higher; P1–Se1 (6.71 Å), 1.32 eV higher. The relaxation kept any symmetry that the pair has, which may be all that stops its atoms from going back."]}, "run_times": {"this_property": ["The learned potential PET-OMat, relaxations of a supercell with an antisite pair (66 atoms, 5 defect positions): 37 s on 16 vCPUs (AMD EPYC).", "r²SCAN relaxation in a fixed cell, 6 runs (66 atoms, 4 k-points): from 14 s (5 steps) to 22 s (4 steps) on 16 vCPUs, summing to 98 s.", "r²SCAN single point, 13 runs (66 atoms): from 15 s (4 k-points, spin-polarised) to 44 s (3×3×3 k-mesh) on 16 vCPUs, summing to 5.3 min.", "r²SCAN single point, 2 runs (11 atoms): 9 s (24 k-points) and 21 s (162 k-points) on 4 vCPUs (Intel Xeon).", "Together these used 2.1 vCPU-hours.", "Its runs, timed or not, include those on the perfect crystal."]}}